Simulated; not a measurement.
{"series": "Capture at the levels of Si_Hf–v_Zr in Hf₀.₅Zr₀.₅O₂ in hafnia's polar orthorhombic form, with Hf and Zr in alternate (001) planes", "what_changes": "the charge", "about": "These values are gathered from the members' own records, and the series may have further members that aren't given here. A pair of members is compared in the methods that have both. The methods disagree on it if two put it in opposite orders, each by more than any stated margin, and it's otherwise too close to tell if one is within that margin. Signs are counted likewise. A percentage is null where the mean size is within the margin. Agreement between methods doesn't show that they're right.", "quantities": [{"quantity": "the level above the valence band, in eV", "methods_and_checks": ["DFT, in supercells of 120 to 224 sites, with the screened hybrid HSE06, r²SCAN with 1/ε∞ of exact exchange (DD-r²SCAN), the middle-range hybrid HISS and plain r²SCAN. Each has its own band edges and its own curves, along the line between the two charges' minima. A small v is a vacancy. HSE06's levels passed their lab check, missing 55 measured ones, mostly in Si, Ge and GaN, by 0.13 eV on average (10% of the gap), while HISS's and r²SCAN's failed it. HSE06's differences within a host missed by 0.14 eV, nearly their own mean size, its only three in oxides were about 0.4 eV too shallow, and no gate oxide or silicon nitride was checked."], "members": [{"member": "(0/-1)", "note": "-1 is never the stable charge. Its own record has further notes. Its 0 is a form that was reached from a neighbouring charge, 0.43 eV (8% of the gap) under the search's, and other members may have such a form uncounted. The search for starts, in HSE06 or r²SCAN, met a state well under its own lowest Si_Hf–v_Zr(0), at this charge or another, in which the host had rearranged further or another defect had formed. That state wasn't taken as a start.", "HSE06": 1.8, "DD-r²SCAN": 1.99, "HISS": 2.31, "r²SCAN": 0.95}, {"member": "(-2/-3)", "note": "-2 is never the stable charge. -3 is never the stable charge. Its own record has further notes. In Si_Hf–v_Zr(-2), Si has left its site. In Si_Hf–v_Zr(-3), Si has left its site.", "HSE06": 1.41, "DD-r²SCAN": 1.81, "HISS": 1.95, "r²SCAN": 0.73}], "agreement": {"margin": 0.03, "all methods": {"on_each_member's_sign": {"disagree": 0}, "on_each_pair's_order": {"disagree": 0}}, "DD-r²SCAN against HSE06": {"on_each_member's_sign": {"disagree": 0}, "on_each_pair's_order": {"disagree": 0}, "mean_difference": 0.295, "mean_absolute_difference_as_percent_of_the_mean_size": 18.4, "mean_absolute_difference_in_changes_between_members_as_percent_of_their_mean_size": 53.8}, "HISS against HSE06": {"on_each_member's_sign": {"disagree": 0}, "on_each_pair's_order": {"disagree": 0}, "mean_difference": 0.525, "mean_absolute_difference_as_percent_of_the_mean_size": 32.7, "mean_absolute_difference_in_changes_between_members_as_percent_of_their_mean_size": 7.7}, "r²SCAN against HSE06": {"on_each_member's_sign": {"disagree": 0}, "on_each_pair's_order": {"disagree": 0}, "mean_difference": -0.765, "mean_absolute_difference_as_percent_of_the_mean_size": 47.7, "mean_absolute_difference_in_changes_between_members_as_percent_of_their_mean_size": 43.6}}}, {"quantity": "the mean of the two charges' relaxation energies, in eV", "methods_and_checks": ["DFT, in supercells of 120 to 224 sites, with the screened hybrid HSE06, r²SCAN with 1/ε∞ of exact exchange (DD-r²SCAN), the middle-range hybrid HISS and plain r²SCAN. Each has its own band edges and its own curves, along the line between the two charges' minima. A small v is a vacancy. These missed their lab check: 20 in HSE06, mostly in GaN, were too large by 0.17 eV on average (53% of their mean), as an offset and not a factor, though changes within a host were good to 28%."], "members": [{"member": "(0/-1)", "note": "-1 is never the stable charge. Its own record has further notes. Its 0 is a form that was reached from a neighbouring charge, 0.43 eV (8% of the gap) under the search's, and other members may have such a form uncounted. HSE06's, DD-r²SCAN's, HISS's and r²SCAN's rest on an extended curve.", "HSE06": 3.58, "DD-r²SCAN": 3.68, "r²SCAN": 2.89}, {"member": "(-2/-3)", "note": "-2 is never the stable charge. -3 is never the stable charge. Its own record has further notes. In Si_Hf–v_Zr(-2), Si has left its site. In Si_Hf–v_Zr(-3), Si has left its site. r²SCAN's rests on an extended curve.", "HSE06": 1.42, "DD-r²SCAN": 1.47, "HISS": 1.6, "r²SCAN": 1.09}]}, {"quantity": "the classical barrier to capturing an electron, in eV, where the level is in the gap and the curves give one under 2.5", "methods_and_checks": ["DFT, in supercells of 120 to 224 sites, with the screened hybrid HSE06, r²SCAN with 1/ε∞ of exact exchange (DD-r²SCAN), the middle-range hybrid HISS and plain r²SCAN. Each has its own band edges and its own curves, along the line between the two charges' minima. A small v is a vacancy. These missed their lab check: half of 16 in HSE06 were 0.12 to 2.3 eV where the measured activation energy is under 0.09, so a high one doesn't show that the real capture is slow."], "members": [{"member": "(0/-1)", "note": "-1 is never the stable charge. Its own record has further notes. Its 0 is a form that was reached from a neighbouring charge, 0.43 eV (8% of the gap) under the search's, and other members may have such a form uncounted. HSE06's, DD-r²SCAN's and r²SCAN's rest on an extended curve.", "HSE06": 0.07, "DD-r²SCAN": 0.02, "r²SCAN": 0.04}, {"member": "(-2/-3)", "note": "-2 is never the stable charge. -3 is never the stable charge. Its own record has further notes. In Si_Hf–v_Zr(-2), Si has left its site. In Si_Hf–v_Zr(-3), Si has left its site. HSE06's, DD-r²SCAN's and HISS's rest on an extended curve."}]}, {"quantity": "the classical barrier to capturing a hole, in eV, where the level is in the gap and the curves give one under 2.5", "methods_and_checks": ["DFT, in supercells of 120 to 224 sites, with the screened hybrid HSE06, r²SCAN with 1/ε∞ of exact exchange (DD-r²SCAN), the middle-range hybrid HISS and plain r²SCAN. Each has its own band edges and its own curves, along the line between the two charges' minima. A small v is a vacancy. These missed their lab check: half of 16 in HSE06 were 0.12 to 2.3 eV where the measured activation energy is under 0.09, so a high one doesn't show that the real capture is slow."], "members": [{"member": "(0/-1)", "note": "-1 is never the stable charge. Its own record has further notes. Its 0 is a form that was reached from a neighbouring charge, 0.43 eV (8% of the gap) under the search's, and other members may have such a form uncounted. r²SCAN's rests on an extended curve."}, {"member": "(-2/-3)", "note": "-2 is never the stable charge. -3 is never the stable charge. Its own record has further notes. In Si_Hf–v_Zr(-2), Si has left its site. In Si_Hf–v_Zr(-3), Si has left its site. HSE06's, DD-r²SCAN's, HISS's and r²SCAN's rest on an extended curve.", "HSE06": 0.0, "DD-r²SCAN": 0.06, "HISS": 0.03, "r²SCAN": 0.03}]}]}